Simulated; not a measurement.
{"material": "amorphous In₉₂Zn₈ oxide", "family": "amorphous oxide semiconductors", "design": {"base": "In", "second": "Zn", "second_percent": 8, "third": null, "third_percent": 0, "fourth": null, "fourth_percent": 0}, "nominal_atomic_percent": {"In": 37.4, "O": 59.35, "Zn": 3.25}, "method": "The learned potential PET-MAD-S 1.6 cooled 6 melts of about 102 atoms (starting temperature 3200 to 3500 K) at 75 to 680 K/ps, with its pressure corrected to DFT's, to 45% of their starting temperature, and then to 300 K in a few ps. r²SCAN+rVV10 then relaxed each glass's atoms and volume at 0 K. Springs kept the hot anions from pairing. So fast a quench leaves more disorder than a real glass has, and the composition may really crystallise or unmix. VASP then calculated the cells in r²SCAN+rVV10 at one k-point, without spin. A cell counts as relaxed if no force is over 0.15 eV/Å. A learned potential proposes how the ions follow a strain or a field, and directions in which it slides are pinned. That can leave one cell's modulus a fifth too high. The moduli are Voigt's averages, an upper bound. Neighbours are counted within 1.32 times the cation's usual distance to its three nearest anions, and their means are over the cations. The mean bond length averages each kind of bond's median. The formation energy is from the elements' crystals and molecules, whose runs had their own cutoff and k-meshes, with no correction. The electrons' responses are plain r²SCAN's. ε∞ is from our DFT code, by perturbation theory on a 3×3×3 mesh, with the cells as VASP had relaxed them. The ions' part of κ is VASP's, with Born charges from a finite field at one k-point. The spectrum is VASP's, of independent electrons on a 3×3×3 mesh, with the empty bands raised by HSE06's shift. Tauc's line is fitted where α is 30,000 to 200,000 per cm, and no gap is given where it ends well below the cells' lowest transitions. The index is at 633 nm, from our DFT code's ε∞, with that spectrum's dispersion.", "check_against_measurements": {"summary": "Against measurements on dense films and bulk glasses of oxides and oxynitrides, this method's mean error, and its root-mean-square error in a change, were: density 1% low and 5% (45 cases); Young's modulus 18% low and 21% (29 cases); index 1% high and 3% (34 cases); dielectric constant κ 3% low and 37% (76 cases); Tauc gap 13% low and 23% (31 cases, and 1 with no value). Over amorphous materials of all sorts, they were 1% high and 2% for 50 bond lengths, and 1% high and 13% for 53 coordination numbers. No formation energy or thermal conductivity was compared. Those cases had ε∞ from VASP's finite field at one k-point, so the index and κ with our DFT code's ε∞ haven't been compared with measurements.", "properties": {"density": {"bar": "met", "least_change_taken_as_resolved": "12%"}, "Young's modulus": {"bar": "missed, with an error in a change of 21% (23% among films), against a bar of 11% and 64% for predicting no change", "least_change_taken_as_resolved": "26%"}, "refractive index": {"bar": "missed, with an error in a change of 4.1% among films, against a bar of 3.5% and 19% for predicting no change", "least_change_taken_as_resolved": "7%"}, "dielectric constant κ": {"bar": "missed, with an error in a change of 37% (45% among films), against a bar of 15% and 90% for predicting no change", "least_change_taken_as_resolved": "57%"}, "mean bond length": {"bar": "missed, with an error in a change of 2.7% among films, against a bar of 2% and 22% for predicting no change", "least_change_taken_as_resolved": "4%"}, "mean coordination number": {"bar": "missed, with an error in a change of 13% (15% among films), against a bar of 10% and 69% for predicting no change", "least_change_taken_as_resolved": "17%"}}}, "density_g_per_cm3": {"mean": 6.783, "standard_error": 0.039, "cells": 6}, "youngs_modulus_gpa": {"mean": 103.523, "standard_error": 4.571, "cells": 6}, "refractive_index": {"mean": 2.228, "standard_error": 0.006, "cells": 4}, "static_dielectric_constant": {"mean": 15.611, "standard_error": 0.574, "cells": 4}, "mean_coordination": {"mean": 5.44, "standard_error": 0.052, "cells": 6}, "mean_bond_length_angstrom": {"mean": 2.15, "standard_error": 0.003, "cells": 6}, "formation_energy_ev_per_atom": {"mean": -1.745, "standard_error": 0.008, "cells": 6}, "reuss_lower_bound_on_youngs_modulus_gpa": 95.168, "neighbours": {"In": {"O": {"number": 5.531, "median_distance_angstrom": 2.161}}, "O": {"In": {"number": 3.483, "median_distance_angstrom": 2.161}, "Zn": {"number": 0.243, "median_distance_angstrom": 1.995}}, "Zn": {"O": {"number": 4.4, "median_distance_angstrom": 1.995}}}, "notes_on_the_results": {"remarks": ["4 of the 6 melts showed Bragg peaks at first, and ended amorphous only when cooled again, faster.", "HSE06's highest filled and lowest empty levels at Γ, which may be a defect's, lie 1.83, 1.89, 1.78, 2.08 eV apart in the cells. It puts the six levels on each side of the gap 1.06 eV further apart, on average, than r²SCAN does.", "No Tauc gap is given, since the fitted line ends below the cells' lowest transitions.", "The cells' own indices are 2.215, 2.244, 2.225, 2.227, and those cells' mean density is 6.778 g/cm³.", "These cells' mean spectrum absorbs at the index's wavelength (α is about 3,000 cm⁻¹), so that figure is the real part."]}, "run_times": ["melt and quench on the learned potential PET-MAD-S 1.6, 2 runs (101 atoms): 9,926 to 14,669 s each on 4 vCPUs (AMD EPYC).", "r²SCAN response to a field in our DFT code, 4 runs (101 to 103 atoms): 33 to 49 s each on one H100."]}